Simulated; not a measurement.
{"material": "amorphous W₇₈Ti₂₂", "nominal_atomic_percent": {"Ti": 22.0, "W": 78.0}, "how_its_cells_were_made": "The learned potential PET-MAD-S 1.6 cooled 6 melts of about 100 atoms (starting temperature 2900 to 3200 K) at 23 to 76 K/ps, with its pressure corrected to DFT's, to 45% of their starting temperature, and then to 300 K in a few ps. VASP, in r²SCAN at one k-point, without spin, then relaxed each glass's atoms and volume at 0 K. So fast a quench leaves more disorder than a real glass has, and the composition may really crystallise or unmix.", "cell": "Number 5 of 6. One cell's values scatter about the glass's.", "atoms_in_the_cell": {"Ti": 22, "W": 78}, "structure": {"method": "A learned potential's quench, relaxed in r²SCAN by VASP.", "cubic_cell_side_angstrom": 11.827, "positions_angstrom": {"Ti": [[5.32, 0.81, 7.96], [10.64, 10.63, 6.22], [0.44, 1.72, 6.73], [6.63, 8.31, 9.91], [3.06, 2.3, 1.46], [8.11, 2.52, 1.19], [10.77, 11.2, 3.66], [8.26, 0.99, 3.41], [10.02, 5.2, 10.09], [10.04, 3.01, 8.1], [7.61, 7.2, 2.78], [8.66, 6.31, 5.08], [9.7, 1.32, 10.82], [7.18, 0.12, 0.61], [0.35, 2.08, 9.81], [3.39, 10.77, 7.94], [3.04, 9.89, 3.2], [5.81, 10.94, 10.16], [9.03, 10.27, 10.98], [7.87, 9.31, 5.06], [5.8, 9.5, 7.55], [0.63, 5.03, 11.23]], "W": [[9.56, 4.62, 3.08], [9.37, 7.59, 9.28], [2.18, 7.19, 10.9], [5.45, 6.16, 8.06], [4.03, 9.28, 10.64], [7.53, 0.74, 9.55], [6.41, 9.34, 0.67], [7.63, 11.71, 6.3], [6.9, 4.18, 3.07], [3.8, 7.98, 1.14], [8.42, 9.89, 8.06], [11.57, 6.26, 4.14], [7.15, 5.84, 10.24], [3.85, 5.76, 5.89], [6.41, 4.81, 5.59], [1.6, 9.52, 9.68], [3.35, 8.75, 5.84], [7.52, 2.26, 7.38], [2.83, 3.51, 10.89], [10.96, 9.64, 8.84], [5.7, 1.8, 2.13], [8.23, 5.12, 0.7], [11.13, 9.51, 1.45], [1.08, 7.19, 1.71], [2.15, 4.86, 3.83], [10.04, 0.28, 1.35], [10.14, 0.32, 8.45], [7.83, 3.27, 10.36], [10.41, 8.04, 6.49], [4.22, 3.29, 4.13], [7.89, 4.79, 7.91], [9.97, 8.15, 3.42], [2.87, 2.12, 8.6], [4.28, 11.25, 0.97], [2.98, 5.07, 8.63], [6.19, 11.15, 3.16], [8.69, 7.76, 0.19], [2.58, 0.32, 10.83], [3.38, 7.77, 8.3], [1.65, 11.25, 5.24], [0.98, 11.64, 8.27], [10.7, 2.16, 3.19], [1.39, 1.99, 3.92], [3.75, 0.6, 3.55], [0.42, 6.96, 8.79], [7.69, 7.39, 7.35], [10.57, 6.27, 1.27], [1.33, 11.74, 2.11], [1.29, 6.44, 6.33], [1.12, 9.14, 7.05], [10.35, 3.54, 0.42], [9.83, 1.24, 5.73], [4.8, 3.39, 6.96], [1.82, 9.69, 0.52], [0.46, 4.15, 2.13], [10.33, 5.6, 7.12], [8.48, 10.0, 2.22], [5.44, 8.69, 3.14], [3.14, 5.27, 1.26], [6.03, 6.65, 0.84], [6.08, 1.7, 5.06], [4.93, 5.9, 3.28], [2.7, 7.35, 3.72], [4.99, 1.59, 11.14], [0.6, 8.89, 4.42], [11.35, 8.04, 11.13], [0.57, 4.25, 8.34], [8.73, 3.53, 5.37], [11.78, 11.29, 11.08], [5.39, 3.62, 9.47], [2.17, 3.71, 6.23], [5.48, 3.97, 0.49], [4.9, 10.91, 5.47], [11.44, 3.91, 5.36], [5.71, 7.6, 5.49], [4.49, 6.08, 10.66], [0.5, 1.82, 0.65], [3.28, 1.25, 6.13]]}}, "density": {"method": "The volume that VASP's r²SCAN gave after the learned potential's quench.", "known_error": "Against 31 measured amorphous metals it was 3% high on average, and its root-mean-square error in a change was 9%.", "g_per_cm3": 15.5}, "resistivity": {"method": "Calculated by the Kubo–Greenwood formula, in r²SCAN without spin, by our plane-wave PAW DFT code, at 500 eV on a shifted 3×3×3 mesh. The formula's delta function is broadened to a half-width of 0.1 eV at 1/e of its height. The conductivity is averaged over the axes. The structure is VASP's relaxed one, with no thermal motion, so the temperature enters only by the Fermi function. Spin–orbit coupling, localisation beyond the cell, and a real sample's impurities, voids and surfaces are left out.", "known_error": "It narrowly missed our bar on 93 measured amorphous metals with under 40% of Mn, Fe and Co. It was about 10% low on average, and the root-mean-square error of the logarithm was 26% (32% among films), against 53% for one constant. By a split made afterwards, the 71 that are based on transition metals give 21% against 28%, with 83% of clearly different pairs in the right order, where our bar is 85%. All ten that measure over 300 µΩ cm came out at 0.4 to 0.7 of that. Only one of the 93 held nitrogen, and none was a boride or phosphide of an early transition metal.", "cautions": ["Some of these results are doubtful; see the notes after them."], "at_300_k_microohm_cm": 153.0, "at_other_broadenings_microohm_cm": {"0.05 eV": 159.0, "0.2 eV": 151.0, "0.4 eV": 141.0}, "notes_on_the_results": {"cautions": ["In this cell, Bragg reflections are stronger than in most of our glasses, and such partial order can lower the resistivity.", "Among the checked alloys that were calculated at 100 to 200 µΩ cm, one constant did as well as this method (22%), so a small difference from another such alloy may not be real."]}}, "density_of_states": {"method": "Our sums over the same levels, in r²SCAN without spin, by our plane-wave PAW DFT code, each broadened by exp(−x²/s²) with s = 0.15 eV, and counting both spins.", "known_error": "It wasn't checked against measurements. A measured Sommerfeld coefficient is larger than the bare one, by the electrons' coupling to vibrations and spins.", "at_the_fermi_level_per_ev_and_atom": 0.76}, "run_times": ["r²SCAN ground state and Kubo–Greenwood sums in our DFT code (100 atoms): 316 s on 16 vCPUs (AMD EPYC)."]}